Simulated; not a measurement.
{"formula": "Sr7CaCo4Fe4O24", "space_group": "R3m", "property": "magnetic moments under pressure", "method": {"name": "r²SCAN+U (U = 2.3 eV on Co and 2.5 eV on Fe), from cells of slightly less and more volume with the shape and atoms relaxed, at 0 K", "program": "dft", "known_error": "In our tests of r²SCAN on three strongly magnetic metals, the net moment's fall with pressure was within 12% of the measured one in two of them, but three times too small in YFe₂, and in 29 crystals whose d ln m/d ln V was 1 or more, another meta-GGA found no magnetic order in half, and typically differed by a factor of two in the rest."}, "notes": ["The remaining notes are on the crystal's structure and ground state.", "r²SCAN+U can choose the wrong magnetic order, or give one to a crystal that really has none."], "caution": "Some of these results are doubtful; see the notes after them.", "values": {"log_moment_slope_with_log_volume": 0.3, "hydrostatic_bulk_modulus_GPa": 162}, "structure": {"cell": {"a": 10.824, "c": 13.272}, "sites": [["Sr", "3a", 0, 0, 0], ["Sr", "9b", 0.1679, 0.8321, 0.3357], ["Sr", "9b", 0.1653, 0.8347, 0.8345], ["Ca", "3a", 0, 0, 0.5067], ["Co", "3a", 0, 0, 0.7512], ["Co", "9b", 0.1663, 0.8337, 0.5849], ["Fe", "3a", 0, 0, 0.2527], ["Fe", "9b", 0.1673, 0.8327, 0.0855], ["O", "9b", 0.0839, 0.9161, 0.1688], ["O", "9b", 0.0817, 0.9183, 0.6673], ["O", "9b", 0.2503, 0.7497, 0.5004], ["O", "9b", 0.2503, 0.7497, 0.003], ["O", "18c", 0.0002, 0.2469, 0.5017], ["O", "18c", 0.0833, 0.4162, 0.6687]], "relaxed_in": "r²SCAN+U (U = 2.3 eV on Co and 2.5 eV on Fe)", "starting_structure": "a calculated one from the Materials Project"}, "ground_state": {"method": "r²SCAN+U", "program": "dft", "energy_above_hull_meV_per_atom": 55, "magnetic_order": "ferromagnetic", "kind_of_order_is_decided_in_this_method": false}, "notes_on_the_results": {"notes": ["With 2% less and more volume (steps of 0.02 in ln V), and the shape and atoms relaxed, in the same magnetic order, the pressure changes by +3.42 and −3.05 GPa, which is a bulk modulus of 162 GPa. Each 1% of volume changes a by 0.33% and c by 0.33%.", "The integral of the spin density's size, which is 0.74 μB per atom, changes by −0.49% when squeezed and by +0.72% when stretched, so d ln m/d ln V is 0.30. The net moment changes by −0.007 and +0.128 μB per formula unit.", "A small strain leads to a lower energy, so the structure may be unstable, and these results are for it with its symmetry kept.", "The remaining notes are on the crystal's structure and ground state.", "The search of magnetic orders also led to another form, with space group Cm and 11.21 Å³ per atom, which is 4 meV per atom lower.", "The magnetic order is undecided, since the lowest states are too close to rank with confidence.", "The Co and Fe ions lie on a symmetry axis and, by a rough count from the net moment, may have their d level partly filled, and no run started from a Jahn–Teller distortion that alternates from ion to ion. So r²SCAN+U could have missed a gap that needs such a distortion, or an order of the orbitals or charges.", "The crystal comes out as a metal with its U, which suits insulators: a U favours moments, and an order of charges or orbitals that would open a gap can be missed."]}, "run_times": {"this_property": ["r²SCAN+U relaxation in a fixed cell, 5 runs (40 atoms, 256 k-points, spin-polarised): from 3.0 min (4 steps) to 9.6 min (5 steps) on 16 vCPUs, summing to 22 min."]}}